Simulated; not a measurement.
{"formula": "Ca2Au3Zn2", "space_group": "C2/m", "property": "optical response and colour of a metal", "method": {"name": "r²SCAN", "program": "dft", "known_error": "In our tests on 21 metals, its reflectance near 633 nm missed the measured one by 4 percentage points in the median, but by 19 to 28 in copper, TiN and AuAl₂, and in an earlier test by 38 in VN."}, "notes": ["The spectrum is that of independent particles, without local fields or spin–orbit coupling. The free electrons' damping isn't calculated, but taken as 0.1 eV. The transitions between bands are smeared by 0.1 eV, and their lifetimes, which would smooth peaks and dips, are left out.", "A reflectance is a flat surface's at normal incidence, and the colour is that of its mirror reflection in daylight. They and ε are means over polarisations. The film is free-standing and has that mean ε, and the sunlight is AM1.5G. The sphere is far smaller than the wavelength, and a value for a range is a mean over photon energy.", "r²SCAN puts the filled d bands of Au too high, so any transitions from them begin too low, in a true metal by some tenths of an eV.", "The lowest plasmon is taken as the first energy at which ε₁ rises through zero with an ε₂ under 2, or under 5 if that zero is sharp. The strongest peak of energy loss can lie far higher. Over 8 eV ε₁ often grazes zero, so the plasmon can be many eV wide, and another zero could have counted. Its energy hasn't been tested against measurement."], "structure": {"cell": {"a": 10.032, "b": 4.537, "c": 6.579, "beta": 106.3}, "sites": [["Ca", "4i", 0.3594, 0, 0.2147], ["Au", "2a", 0, 0, 0], ["Au", "4i", 0.3345, 0, 0.7372], ["Zn", "4i", 0.1028, 0, 0.4199]], "relaxed_in": "r²SCAN", "starting_structure": "a calculated one from the Alexandria database"}, "values": {"unscreened_plasma_energy_of_free_electrons_eV": 5.46, "least_unscreened_plasma_energy_over_polarisations_eV": 4.58, "polarisation_of_plasmon_and_onset": "in the direction in which the crystal conducts best", "lowest_plasmon_eV": 9.26, "interband_onset_eV": null, "reflectance_percent": {"450 nm": 65, "550 nm": 68, "633 nm": 71, "650 nm": 71}, "permittivity_at_633_nm": {"ε1": -14, "ε2": 14}, "interband_ε2": {"0.5 eV": 78, "0.75 eV": 50, "1 eV": 29, "1.25 eV": 20, "1.5 eV": 19, "2 eV": 13, "3 eV": 5.0, "5 eV": 5.0}, "plasmonic_quality_−ε1/ε2_at_633_nm": 1.0, "colour_CIELAB": {"L*": 86, "a*": 0, "b*": 3, "C*": 3}, "sunlight_absorbed_by_an_opaque_piece_percent": 28, "daylight_through_a_10_nm_film_percent": 33, "width_of_hyperbolic_range_eV": 0.0, "absorption_of_a_small_sphere_in_water_um2_per_um3": {"400 to 700 nm": 25, "700 to 1350 nm": 4.6}, "mean_interband_ε2_from_800_to_2500_nm": 35}, "ground_state": {"method": "r²SCAN", "program": "dft", "energy_above_hull_meV_per_atom": 37, "magnetic_order": "none"}, "notes_on_the_results": {"notes": ["The free electrons' plasma energy is 5.46 eV (5.9 at 43° from c, 5.8 along b and 4.6 at 27° from a). The plasmon is given for light polarised in the direction in which the crystal conducts best. With the transitions between bands, the lowest plasmon lies at 9.26 eV, where that polarisation's ε₁ rises through zero and ε₂, with the free electrons' part, is 1.7.", "Up to 8 eV, the mean ε₂ of the transitions between bands has a local peak of 5.0 at 5.0 eV. For light polarised in the direction in which the crystal conducts best, the ε₂ of the transitions between bands is already over 1 at 0.3 eV, the lowest energy that is looked at, so no onset is given. A clear window, in which it stays under 1 just above the plasmon, is looked for only where the plasmon lies under 5 eV.", "At 633 nm, by axis, ε is −18 + 13i at 38° from c, −15 + 15i along b and −7.8 + 14i at 22° from a. Depending on the polarisation, the reflectance runs from 62 to 78%, a contrast of 17 points by the unrounded values.", "Between 0.5 and 5 eV, a small sphere of it in water absorbs with its most prominent peak at 3.44 eV, where its cross-section for each volume is 85 μm² per μm³ and ε is −3.7 + 3.9i for the polarisation that absorbs most. The sphere's plasmon needs ε₁ near −3.5 and a small ε₂.", "From 3.82 eV to 6.07 eV, ε₁ is negative for one polarisation and positive for another. But to count as hyperbolic it has to be larger in size than ε₂ in both, and no such range is 0.05 eV wide. Within that stretch it comes nearest at 4.12 eV, where ε is −2.0 + 3.8i at 52° from c and 1.7 + 3.2i at 35° from a."]}, "run_times": {"this_property": ["r²SCAN single point with independent-particle optics (7 atoms, 450 k-points, 104 bands, k·p interpolation between the k-points): 2.2 min on 4 vCPUs (AMD EPYC)."]}}